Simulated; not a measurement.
{"formula": "Ca2Zn3", "space_group": "Cmcm", "property": "Bader charges", "method": {"name": "r²SCAN, with Bader's analysis of the density", "program": "our DFT code", "known_error": "In our tests on over 100 crystals, our DFT code's and VASP's mean charges of an element differed by 0.01 e in the median, and by about 0.3 e at most, in perchlorates, where our DFT code's match a calculation with all the electrons."}, "notes": ["Sites are numbered by element in the order of the structure's list, and are given only where an element's atoms differ by 0.05 e or more.", "A Bader charge is not an oxidation state: in a salt it's usually smaller, and in an alloy it also counts how the atoms share the space.", "Our own script averages the atoms' charges, and gives any maximum of the density on a bond between two like atoms of a non-metal or metalloid to those atoms.", "Electrons between the atoms, as in an electride, count as an atom's unless the density has a maximum there."], "values": {"mean_charges_e": {"Ca": 1.34, "Zn": -0.89}, "charges_of_unlike_sites_e": {"Ca1": 1.39, "Ca2": 1.3, "Zn1": -0.75, "Zn2": -0.7, "Zn3": -1.23}, "mean_basin_volumes_Å3": {"Ca": 15.8, "Zn": 28.5}}, "structure": {"cell": {"a": 3.94, "b": 27.002, "c": 4.405}, "sites": [["Ca", "4c", 0, 0.0698, 0.25], ["Ca", "4c", 0, 0.795, 0.25], ["Zn", "4c", 0, 0.3831, 0.25], ["Zn", "4c", 0, 0.4765, 0.25], ["Zn", "4c", 0, 0.6667, 0.25]], "relaxed_in": "r²SCAN", "starting_structure": "a calculated one from the Alexandria database"}, "ground_state": {"method": "r²SCAN", "program": "our DFT code", "energy_above_hull_meV_per_atom": 21, "magnetic_order": "none"}, "notes_on_the_results": {"notes": ["The remaining notes are on the crystal's structure and ground state.", "Another structure of this formula, one from Alexandria in space group Immm, lies 16 meV per atom below the crystal."]}, "run_times": {"this_property": ["Our DFT code, r²SCAN single point with Bader charges (10 atoms, 495 k-points): 13 s on 16 vCPUs (AMD EPYC)."]}}